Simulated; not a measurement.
{"material": "amorphous Ge₄₂Si₁₄Te₂₇Se₁₇", "nominal_atomic_percent": {"Ge": 42.0, "Se": 17.0, "Si": 14.0, "Te": 27.0}, "how_its_cells_were_made": "A learned potential (a NEP) cooled 6 melts of about 100 atoms (starting temperature 1200 K) at 0.7 K/ps, under 0.3 GPa, and another, PET-MAD, annealed them. VASP, in r²SCAN+rVV10 without spin, then relaxed each glass's atoms and volume at 0 K. The melts were cooled under a load, which was chosen to bring six trial glasses near their measured densities. So fast a quench leaves more disorder than a real glass has, and the composition may really crystallise or unmix.", "cell": "Number 2 of 6. One cell's values scatter about the glass's.", "atoms_in_the_cell": {"Ge": 42, "Se": 17, "Si": 14, "Te": 27}, "structure": {"method": "A learned potential's quench, last relaxed in r²SCAN+rVV10 by our DFT code.", "cubic_cell_side_angstrom": 14.205, "positions_angstrom": {"Ge": [[5.02, 10.93, 4.15], [8.12, 10.62, 10.09], [7.44, 7.23, 3.95], [5.2, 4.75, 8.58], [10.25, 9.37, 10.47], [3.39, 7.65, 3.76], [2.54, 8.02, 13.67], [9.64, 3.36, 0.71], [7.16, 6.98, 0.03], [7.19, 13.97, 4.86], [1.73, 12.85, 3.07], [1.35, 10.42, 2.61], [1.53, 6.61, 9.97], [7.38, 11.5, 4.55], [1.48, 9.01, 4.72], [3.08, 9.91, 0.9], [2.43, 5.71, 0.32], [8.65, 2.91, 12.63], [2.42, 13.78, 10.34], [7.49, 4.7, 11.38], [2.46, 5.61, 2.74], [2.25, 2.35, 0.79], [0.15, 3.25, 5.35], [11.77, 10.65, 8.84], [2.61, 8.58, 11.23], [1.51, 12.9, 5.76], [4.38, 4.65, 6.13], [4.79, 9.19, 2.44], [2.15, 2.64, 7.03], [8.51, 10.4, 2.61], [8.55, 13.1, 10.18], [0.23, 5.06, 3.56], [4.96, 0.77, 4.07], [7.51, 4.77, 3.58], [5.71, 6.09, 12.31], [0.73, 13.42, 8.44], [0.17, 8.64, 13.67], [2.38, 4.48, 11.06], [10.15, 11.56, 7.18], [4.29, 10.49, 11.4], [3.94, 4.56, 12.98], [1.9, 14.01, 0.82]], "Se": [[10.43, 9.05, 3.33], [10.6, 1.22, 7.32], [0.21, 1.55, 8.13], [9.82, 7.16, 9.64], [7.08, 14.05, 7.26], [10.0, 13.55, 12.04], [7.31, 0.4, 0.69], [9.76, 11.87, 1.16], [10.06, 6.55, 6.3], [7.42, 4.0, 9.1], [4.26, 12.81, 2.84], [13.31, 6.8, 9.8], [13.02, 6.99, 3.96], [12.39, 4.07, 6.53], [6.66, 0.07, 11.12], [0.02, 13.57, 13.5], [13.13, 6.69, 13.03]], "Si": [[8.19, 0.57, 12.74], [9.23, 13.67, 7.91], [9.23, 8.32, 5.12], [7.0, 8.54, 1.92], [9.49, 7.01, 13.48], [8.42, 10.21, 6.28], [13.66, 7.34, 7.62], [9.32, 14.05, 1.69], [9.58, 5.82, 11.46], [9.22, 0.67, 3.91], [11.15, 0.38, 5.23], [1.36, 12.41, 12.06], [0.25, 5.0, 13.82], [12.33, 6.26, 6.01]], "Te": [[0.4, 3.18, 12.07], [10.59, 5.8, 1.19], [9.68, 3.22, 3.43], [3.38, 3.21, 3.2], [5.31, 7.23, 5.55], [6.39, 4.69, 1.21], [13.23, 1.14, 4.05], [4.32, 12.13, 9.45], [10.89, 3.64, 11.5], [13.71, 9.83, 7.23], [13.51, 3.68, 1.54], [10.51, 9.29, 13.09], [3.68, 2.79, 9.59], [4.35, 2.01, 13.35], [6.74, 9.9, 12.18], [3.58, 0.3, 6.39], [4.97, 7.02, 9.96], [13.31, 10.02, 1.35], [11.19, 1.11, 0.55], [3.19, 10.68, 6.07], [3.53, 12.05, 13.56], [0.28, 10.12, 11.4], [1.89, 6.63, 7.37], [6.68, 3.37, 5.59], [6.85, 9.53, 8.09], [12.57, 12.96, 9.73], [11.64, 12.14, 5.15]]}}, "density": {"method": "The volume that VASP's r²SCAN+rVV10 gave after the learned potential's quench.", "known_error": "It was about 4% under the measured density in 32 chalcogenide glasses and films.", "g_per_cm3": 4.77}, "thermal_conductivity": {"method": "Calculated by the harmonic theory of Allen and Feldman, in r²SCAN+rVV10 without spin, by our plane-wave PAW DFT code. That relaxed the cell's atoms again at its volume, to 0.003 eV/Å, and found its force constants by perturbation theory, at 300 eV and Γ. They were interpolated to 4×4×4 wavevectors. The long-ranged forces of the Born charges are left out in this cell, where the filled and empty levels at that k-point, which may be a defect's, lie within 0.5 eV, and the levels there are smeared by 0.05 eV. A mode's diffusivity sums its couplings to the others by the heat flux, and we gave that sum's delta function a Gaussian's standard deviation of 0.45 meV, which is four spacings of the lower half of the modes. The modes have Bose–Einstein statistics, and the structure is frozen at every temperature. Anharmonicity, the long free paths of sound waves, any electrons' heat and a film's interfaces are left out.", "known_error": "It usually reads low, and it failed its check on changes. For about 35 chalcogenide glasses and films at room temperature, it gave a median of about 0.75 of the measured value, and 0.6 to 1.15 for eight in ten. Most bulk selenides read about 0.7, as did Ge₂Sb₂Te₅, the best-measured film, while one laboratory's films and two Te-rich glasses mostly read high. It followed the changes among bulk Ge–Ga–Se glasses, but among like tellurides it did worse than assuming none. Other temperatures are unchecked, and many such glasses soften or crystallise below 600 K.", "at_300_k_w_per_m_k": 0.167, "along_x_y_and_z_at_300_k_w_per_m_k": [0.133, 0.179, 0.191], "by_temperature_w_per_m_k": {"100 K": 0.151, "150 K": 0.16, "200 K": 0.164, "250 K": 0.166, "300 K": 0.167, "400 K": 0.169, "500 K": 0.169, "600 K": 0.169}}, "run_times": ["r²SCAN+rVV10 relaxation, perturbation theory and Allen–Feldman sums in our DFT code (100 atoms): 779 s on 16 vCPUs (AMD EPYC)."]}